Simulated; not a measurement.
{"formula": "Li4CuNBr2", "space_group": "Immm", "property": "Bader charges", "method": {"name": "r²SCAN, with Bader's analysis of the density", "program": "our DFT code", "known_error": "In our tests on over 100 crystals, our DFT code's and VASP's mean charges of an element differed by 0.01 e in the median, and by about 0.3 e at most, in perchlorates, where our DFT code's match a calculation with all the electrons."}, "notes": ["A Bader charge is not an oxidation state: in a salt it's usually smaller, and in an alloy it also counts how the atoms share the space.", "Our own script averages the atoms' charges, and gives any maximum of the density on a bond between two like atoms of a non-metal or metalloid to those atoms.", "The remaining notes are on the crystal's structure and ground state.", "r²SCAN puts Cu's and Ag's filled d levels too high, so such a compound's gap is typically 0.6 to 1.1 eV too narrow, and can close."], "structure": {"cell": {"a": 3.676, "b": 6.277, "c": 11.928}, "sites": [["Li", "8l", 0, 0.2855, 0.3782], ["Cu", "2a", 0, 0, 0], ["N", "2b", 0, 0.5, 0.5], ["Br", "4j", 0.5, 0, 0.3204]], "relaxed_in": "r²SCAN", "starting_structure": "a calculated one, made by putting other elements into a structure from the Materials Project or the Crystallography Open Database and relaxing it with the learned potential PET-OMat"}, "values": {"mean_charges_e": {"Li": 0.89, "Cu": 0.23, "N": -1.91, "Br": -0.93}, "mean_basin_volumes_Å3": {"Li": 3.7, "Cu": 21.6, "N": 20.9, "Br": 40.1}}, "ground_state": {"method": "r²SCAN", "program": "our DFT code", "energy_above_hull_meV_per_atom": 20, "magnetic_order": "none"}, "run_times": {"this_property": ["Our DFT code, r²SCAN single point with Bader charges (8 atoms, 300 k-points): 14 s on 4 vCPUs (Intel Xeon)."]}}